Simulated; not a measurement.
{"formula": "K3NpBr6", "space_group": "P2_1/c", "property": "refractive index and optical absorption", "method": {"name": "r²SCAN+rVV10 by independent particles, moved to HSE06's gap, without excitons, local fields, phonons or spin–orbit coupling", "program": "dft", "known_error": "We have no test on magnets, and in our tests on 54 other crystals with direct gaps over 1.2 eV, it missed the refractive index measured below the gap by 3% on average."}, "notes": ["In a magnet one shift for all transitions is crude, and those within an ion's own shell, which colour many such crystals, are missing. With Np, spin–orbit coupling could lower the edge by anything from almost nothing to about 1.2 eV, and no value from this spectrum is corrected for that. If p, d or f levels of Np form a band edge, spin–orbit coupling mixes them, which can brighten a weak or forbidden transition, though not one that parity forbids, and can shrink the spread between polarisations. r²SCAN+rVV10 misplaces the f levels of Np, so the transitions from or to them are unreliable.", "Spin–orbit coupling, which is left out, splits a partly filled f shell, and may change the gap and this spectrum markedly.", "The onsets share the error of HSE06's gap. We have no test on such magnets, and in our tests on four magnetic dioxides of actinides HSE06 missed the measured gap by 0.3 eV on average.", "Coordinates of k are in the reciprocal axes of the conventional cell.", "The remaining notes are on the crystal's structure and ground state.", "A partly filled 5f shell has several states in r²SCAN, and a calculation can end in one that is up to 0.1 eV per atom above the lowest, with another gap and another ranking of the magnetic orders.", "The ground state's moments on neptunium are the spins alone, without the orbital moments that spin–orbit coupling brings. The real moments on neptunium, and their order, may be quite different, or they may vanish.", "r²SCAN puts the filled 5f levels of neptunium too high and the empty ones too low, so the real gap may be much wider than r²SCAN's, as it was by 1.5 to 2 eV in our tests of three dioxides.", "With spin–orbit coupling a gap in r²SCAN+rVV10 is usually too narrow, so it needn't be nearer the real one than the gap without.", "r²SCAN+rVV10 can choose the wrong magnetic order, or give one to a crystal that really has none."], "caution": "The crystal's structure or ground state is in some doubt; see the notes after the results.", "values": {"refractive_index_at_long_wavelengths": 1.67, "electronic_permittivity": 2.8, "refractive_index_at_589_nm": 1.7, "refractive_index_at_589_nm_by_polarisation": {"at 23° from a": 1.69, "at 56° from c": 1.7, "along b": 1.71}, "birefringence_at_long_wavelengths": 0.019, "birefringence_at_589_nm": 0.023, "abbe_number": 39, "onset_of_direct_absorption_at_1_per_μm_eV": 4.95, "onset_above_band_gap_eV": 1.15, "onset_of_direct_absorption_at_10_per_μm_eV": 5.02, "direct_absorption_at_589_nm_per_μm": 0, "efficiency_of_an_ideal_solar_cell_0.5_μm_thick_by_direct_absorption_percent": 0.0}, "structure": {"cell": {"a": 7.565, "b": 8.465, "c": 13.219, "beta": 122.67}, "sites": [["K", "2a", 0, 0, 0], ["K", "4e", 0.2061, 0.0946, 0.7463], ["Np", "2d", 0.5, 0, 0.5], ["Br", "4e", 0.1247, 0.1734, 0.4361], ["Br", "4e", 0.2687, 0.705, 0.4254], ["Br", "4e", 0.4079, 0.0613, 0.261]], "relaxed_in": "r²SCAN+rVV10", "starting_structure": "a calculated one from the Alexandria database"}, "ground_state": {"method": "r²SCAN+rVV10", "program": "dft", "energy_above_hull_meV_per_atom": 39, "magnetic_order": "ferromagnetic", "kind_of_order_is_decided_in_this_method": false}, "notes_on_the_results": {"notes": ["Every transition is moved up by 1.88 eV, which makes the least direct gap 3.81 eV, as in HSE06. That is also its band gap, to within 0.02 eV.", "The transition across r²SCAN+rVV10's least direct gap, at the zone-boundary point k = (0.5, 0, 0), is forbidden or nearly so: its Kane energy 2|p|²/m is under 0.01 eV. No transition at that point up to 3.0 eV higher has a mean Kane energy of 1 eV.", "Direct absorption that is under 1 per μm, but can still matter in a thick piece, begins at the least direct gap of 3.81 eV.", "Some polarisation reaches 1 per μm at 4.93 eV, and at 5.10 eV all of them do, a spread of 0.17 eV. The first polarisation lies along b and the last at 14° from a, 90° apart.", "Up to 11 eV, the mean ε₂, smoothed by 0.1 eV, has peaks of 1.2 at 5.3 eV, 0.40 at 6.3 eV, 3.6 at 8.1 eV and 4.8 at 10.0 eV.", "The remaining notes are on the crystal's structure and ground state.", "The magnetic order is undecided, since the lowest states are too close to rank with confidence. The spins lie 7.6 Å or more apart and hardly couple, so they would be paramagnetic at all but the lowest temperatures."]}, "run_times": {"this_property": ["HSE06 single point with band energies, 2 runs (20 atoms, 12 k-points, bands at 7 k-points, spin-polarised): 7.8 to 9.2 min each on 32 vCPUs (Intel Xeon).", "PBEsol+U single point, 2 runs (20 atoms, 4 k-points, spin-polarised): 17 s to 7.0 min each on 4 vCPUs (Intel Xeon).", "PBEsol+U search for the lowest filling of the orbitals (20 atoms, 4 k-points, spin-polarised, light settings): 4.7 min on 4 vCPUs (Intel Xeon).", "r²SCAN+rVV10 single point with independent-particle optics, 2 runs (20 atoms, 64 k-points, spin-polarised): 5.9 min (1 k-point for the optics, 65 empty bands) and 43 min (145 empty bands, k·p interpolation between the k-points) on 16 vCPUs (Intel Xeon).", "Together these used 23 vCPU-hours."]}}